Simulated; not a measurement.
{"formula": "In4GeS3", "space_group": "I4/mmm", "property": "Seebeck coefficient against doping and temperature", "of": {"carriers": "electrons"}, "method": {"name": "Boltzmann equation at a constant relaxation time, on HSE06's bands with spin–orbit coupling, as our own script fitted them to its levels and r²SCAN's", "program": "Our DFT code and BoltzTraP2 26.3.1", "known_error": "In our tests on five undoped semimetals at 300 K, it had the wrong sign in two, and missed the measured coefficients by 8 to 79 μV/K, while it gave another, Fe₂VAl, a false gap of about 1 eV. In later tests with our DFT code on ScAs and WSi₂, whose bands overlap by over 1 eV, it had the right signs, and missed their small coefficients by up to 7 μV/K. Our only test on a doped crystal whose bands overlap by over 0.1 eV in r²SCAN was Cu₃SbSe₄, which is really a semiconductor, and there it missed measured coefficients by up to 370 μV/K."}, "notes": ["Each mass is that of one parabolic band with as many electrons and the same conductivity or Seebeck coefficient. Those are of the electrons alone, and count the undoped crystal's own among them.", "The values without an axis are for grains of all orientations side by side.", "While one sign of carrier conducts, the coefficient depends on how the relaxation time changes with energy, and not on its length. The second set of values has scattering in proportion to the density of states, which in doped crystals missed measurements by more, nearly always falling short, and sometimes had the wrong sign. Among undoped semimetals it had the measured sign in CoSi, NbP, NbAs, TaAs and ScAs, but on r²SCAN's bands not in Fe₂VAl.", "Doping only moves the Fermi level in the static crystal's bands, which is crude at 10²¹ per cm³. Phonon drag and polarons are left out, and whether the crystal can be so doped or so heated isn't calculated."], "caution": "Some of these results are doubtful; see the notes after them.", "values": {"net_doping_per_cm3": [1e+18, 1e+19, 1e+20, 1e+21], "seebeck_coefficient_microvolt_per_K": {"300 K": [-2, -2, -2, -1], "600 K": [-5, -5, -5, -3], "900 K": [-8, -8, -7, -5]}, "seebeck_coefficient_with_scattering_by_density_of_states_microvolt_per_K": {"300 K": [7, 7, 7, 4], "600 K": [11, 11, 11, 10], "900 K": [13, 13, 13, 13]}, "seebeck_coefficient_by_axis_microvolt_per_K": {"a": {"300 K": [-1, -1, -1, 0], "600 K": [-3, -3, -3, 0], "900 K": [-4, -4, -4, -1]}, "c": {"300 K": [-6, -6, -6, -6], "600 K": [-13, -13, -12, -11], "900 K": [-19, -19, -19, -17]}}, "conductivity_over_relaxation_time_1e18_per_ohm_m_s": {"300 K": [550, 550, 550, 560], "600 K": [540, 540, 540, 560], "900 K": [540, 540, 540, 550]}, "conductivity_over_relaxation_time_by_axis_1e18_per_ohm_m_s": {"a": {"300 K": [630, 630, 630, 640], "600 K": [630, 630, 630, 640], "900 K": [620, 620, 620, 630]}, "c": {"300 K": [370, 370, 370, 400], "600 K": [370, 370, 370, 400], "900 K": [370, 370, 370, 390]}}, "undoped_seebeck_coefficient_microvolt_per_K": {"300 K": -2, "600 K": -5, "900 K": -8}, "undoped_seebeck_coefficient_with_scattering_by_density_of_states_microvolt_per_K": {"300 K": 7, "600 K": 11, "900 K": 13}, "undoped_seebeck_coefficient_by_axis_microvolt_per_K": {"a": {"300 K": -1, "600 K": -3, "900 K": -4}, "c": {"300 K": -6, "600 K": -13, "900 K": -19}}, "undoped_conductivity_over_relaxation_time_1e18_per_ohm_m_s": {"300 K": 550, "600 K": 540, "900 K": 540}, "undoped_conductivity_over_relaxation_time_by_axis_1e18_per_ohm_m_s": {"a": {"300 K": 630, "600 K": 630, "900 K": 620}, "c": {"300 K": 370, "600 K": 370, "900 K": 370}}, "undoped_carriers_of_each_sign_per_cm3": {"300 K": 4.2e+21, "600 K": 4.3e+21, "900 K": 4.3e+21}, "fermi_level_above_the_conduction_band_bottom_eV": {"300 K": [1.75, 1.75, 1.76, 1.84], "600 K": [1.75, 1.75, 1.76, 1.84], "900 K": [1.74, 1.74, 1.75, 1.84]}, "conductivity_mass_in_electron_masses": {"300 K": [0.38, 0.38, 0.39, 0.4], "600 K": [0.39, 0.39, 0.39, 0.4], "900 K": [0.39, 0.39, 0.39, 0.4]}, "seebeck_mass_in_electron_masses": {"300 K": [0.54, 0.54, 0.54, 0.54], "600 K": [0.58, 0.58, 0.58, 0.56], "900 K": [0.59, 0.59, 0.58, 0.57]}, "highest_power_factor_over_relaxation_time_1e10_W_per_m_K2_s": {"300 K": 0.28, "600 K": 1.4, "900 K": 3.1}, "doping_at_that_power_factor_per_cm3": {"300 K": 1e+17, "600 K": 1e+17, "900 K": 1e+17}, "seebeck_coefficient_at_that_power_factor_microvolt_per_K": {"300 K": -2, "600 K": -5, "900 K": -8}, "overlap_of_these_bands_eV": 3.53}, "structure": {"cell": {"a": 5.624, "c": 11.201}, "sites": [["In", "4c", 0, 0.5, 0], ["In", "4e", 0, 0, 0.2476], ["Ge", "2a", 0, 0, 0], ["S", "2b", 0, 0, 0.5], ["S", "4d", 0, 0.5, 0.25]], "relaxed_in": "r²SCAN", "starting_structure": "a calculated one from the Alexandria database"}, "ground_state": {"method": "r²SCAN", "program": "our DFT code", "energy_above_hull_meV_per_atom": 102, "magnetic_order": "none"}, "repeats": [{"of": "Boltzmann transport at a constant relaxation time", "report": ["It gave no result. VASP's run of HSE06 on the same crystal didn't end."], "run_times": {"this_calculation": ["Our DFT code, HSE06 single point with band energies (8 atoms, 16 k-points, bands at 6 k-points): 9 s on 16 vCPUs (AMD EPYC)."]}}], "notes_on_the_results": {"notes": ["The bands are r²SCAN's, corrected by a fit to HSE06's own levels at 64 k-points. Near the edges the fit misses a point that is left out of it by about 7 meV, on average.", "The bands have an overlap of 3.53 eV, against an overlap of 3.24 eV in r²SCAN with spin–orbit coupling. A narrow gap or an overlap can change much with the method, and these results with it. HSE06 was made self-consistent on a thin k-mesh, which can widen a narrow gap by about 0.05 eV.", "Within 0.3 eV of their bottom, the conduction bands have minima at a point near k = (0.1, 0, 0.74) (8 valleys). Here k is in the reciprocal axes of the conventional cell. Valleys with a barrier of under 15 meV between them count as one.", "BoltzTraP2 interpolated the bands from 705 k-points that symmetry leaves distinct, and misses further points in and around the overlap by about 11 meV.", "If the real crystal has a gap, even HSE06 may leave it too narrow or closed, since the structure was relaxed without one, which can move the bonds that set it.", "The undoped crystal's own electrons and holes change the coefficient by 10 μV/K or more up to 10²¹ per cm³ at 300 K, up to 10²¹ at 600 K and up to 10²¹ at 900 K, and the second set's often at heavier doping and lower temperature too. Those values hang on the overlap, and on giving electrons and holes the same relaxation time.", "The undoped values hang on the overlap, and the coefficient above all on the assumption that electrons and holes have the same relaxation time. At 300, 600 and 900 K the two sets disagree even in its sign, so the bands alone don't settle it.", "The highest power factor is sought among the dopings of 10¹⁷ to 10²¹ per cm³ that give the coefficient the carriers' own sign, and leave the Fermi level within 0.5 eV of the overlap. At 300, 600 and 900 K it is still rising at one of those limits. At 300, 600 and 900 K its coefficient is under 100 μV/K in size, so the carriers' own conduction of heat would leave a poor thermoelectric."]}, "run_times": {"this_property": ["Our DFT code, r²SCAN+SOC single point with band energies, 10 runs (8 atoms, 288 k-points): from 10 s (bands at 6 k-points) to 26 s (bands at 129 k-points) on 16 vCPUs (AMD EPYC), summing to 3.0 min.", "Our DFT code, HSE06+SOC single point with band energies, 3 runs (8 atoms, 3×3×3 k-mesh, light settings): from 56 s (bands at 18 k-points) to 76 s (bands at 22 k-points) on 16 vCPUs (AMD EPYC), summing to 3.2 min.", "BoltzTraP2, band interpolation and Boltzmann transport (8 atoms, 12 bands, 705 irreducible k-points): 18 s on 4 vCPUs (Intel Xeon).", "BoltzTraP2, band interpolation and search for valleys (8 atoms, 12 bands, 705 irreducible k-points): 12 s on 4 vCPUs (Intel Xeon)."]}}